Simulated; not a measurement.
{"step": "HCl* → Cl* + H*", "covered_by": "Cl*, 10 in the cell, or 9.0 a nm²", "face": "Mo(321)", "about": "Part of a network of reactions for the thermal atomic layer deposition of Mo on itself. The slab was cut from the crystal at rev-vdW-DF2's lattice (a = 3.149 Å), and is 8.2 Å thick, with its lowest 45% of atoms held. It has narrow (110) terraces, between close-packed steps. In rev-vdW-DF2's tests of this slab with Cl, CO and an adatom, a finer k-mesh than the energies' moved an energy of adsorption by up to 0.02 eV (0.9%), a wider cell (where the site was the same) by 0.010 eV (0.5%), and more held layers by 0.007 eV (0.4%), where the percentages are of those energies' mean size.", "method": "Plane-wave PAW DFT in our DFT code. rev-vdW-DF2 made the structures and vibrations, from starts that learned potentials proposed, and r²SCAN+rVV10, optB88-vdW and RPBE are single points on those structures. optB88-vdW is close kin to rev-vdW-DF2, so their agreement shows little. RPBE has no dispersion, so it binds large fragments too weakly, to the slab and to each other. A star marks what is adsorbed. Energies are electronic, with no zero-point energy unless they say so. PET-MAD ran with D3 dispersion. The slab is Mo66, with its lowest 30 atoms held, in a cell of 1.11 nm² by 25 Å, with a dipole correction. Its k-mesh is 2×2 shifted for structures and 3×3 for energies, which are extrapolated from a Gaussian smearing of 0.2 eV. Each energy had a search for lower electronic states. rev-vdW-DF2's also tested for a magnet, and the other methods have spin only where it found one. In a bond or a structure the slab's atoms are marked (s) and the layer's (l), and z is from the slab's highest atom under the layer alone. Atoms count as bonded within 1.22 times the sum of their covalent radii plus 0.1 Å, and hollows of different stacking aren't told apart. Wavenumbers are with the slab held still, so by the reduced mass the stretch of a bond to one of its atoms is too low, by up to about half where that atom is much the lighter. The layer is held still too, so the stretch of a heavy atom's bond to one of its light atoms can be several times too low. The layer's copies are spectators, and whatever the equation names is added to them. Every structure has that same count, which stay whole on the slab but are arranged anew, and its energy is taken against the layer alone, as its own search arranged it, which needn't be the lowest way. What is added can squeeze the spectators into the rest of a small cell, which can cost more than on a wide face at this coverage. Only a metal atom that is added, bare or in a complex, may bond to spectators, and not if one of its ligands is their like. Any other bond to one counts as another species, and so as another step. Whether such a layer would form, or last at a process's temperature, isn't tested here. Each reactant and product is at its lowest found, in a cell of its own with the whole layer.", "the_layer_alone_in_rev-vdW-DF2": {"copies_by_their_bonds": {"Cl to 3 Mo": 6, "Cl to 2 Mo": 4}}, "search": "The learned potential PET-MAD began 18 scans and 40 guesses with the bonds half made, tried tops in 112 further arrangements of the spectators, and refined the lowest. DFT tried 3 of its lowest paths, and a lower one may exist. Moves between sites, of the spectators too, are taken to be faster than the step.", "known_errors": ["Against 15 barriers of small molecules on Ru, Rh, Ir and NiAl, derived from measurements (three are those of functionals that match molecular beams, one of them RPBE), the mean absolute error was 0.41 eV (46% of the mean size) in rev-vdW-DF2, 0.50 (55%) in r²SCAN+rVV10, 0.35 (39%) in optB88-vdW and 0.16 (18%) in RPBE. On average rev-vdW-DF2 put the 7 from the gas 0.56 eV (77%) too low, the 5 splittings on the surface 0.29 eV (31%) too low and the 3 recombinations 0.28 eV (22%) too high. In rev-vdW-DF2, 29 differences between them of over 0.2 eV (0.87 on average) were 58% off, and 86% had the right sign. So rev-vdW-DF2 missed our pass mark (0.2 eV and 25%, with differences under 50% off and 85% right in sign). RPBE met it. Trends between faces are barely tested. No measured case had a halogen, a precursor or a large ligand, or was on Mo or a silicide.", "That check is of clean faces. Among spectators only two values were checked, water's binding among O on Ru and CO's barrier to burning among O on Rh (with 0.44 of a layer, against the measured 0.5), and the mean absolute error was 0.18 eV (20% of the mean size) in rev-vdW-DF2, 0.33 (37%) in r²SCAN+rVV10, 0.18 (21%) in optB88-vdW and 0.27 (30%) in RPBE. These are too few for a pass.", "A lower arrangement may exist. A fragment that is no step's reactant has seldom had such a start.", "Of 161 random states and tops on covered faces, a search twice as long from another seed found one lower by over 0.1 eV for 29 (18%), by 1.12 eV at most, and only a higher one for 25. It found one for 1 of the 2 that had none.", "In 14 random cases with no spin in the narrower cells, VASP's r²SCAN+rVV10 gave the saddles' heights over their two ends within 0.008 eV of this program's on average (1.0% of their mean size), and 0.04 eV at worst."], "outcome": "The top is a saddle that was converged on DFT's forces, with a negative curvature along its mode. DFT relaxations from its two sides gave the structures before and after it. Those could stop at 0.05 eV/Å, so either may be a shelf and no true minimum. The saddle's mode hardly changes the reacting Cl–H distance, so it's mainly another motion, such as a turn, a slide or an approach to the slab.", "top_above_the_reactants_eV": {"covered": {"rev-vdW-DF2": 0.58, "r²SCAN+rVV10": 0.55, "optB88-vdW": 0.64, "RPBE": 1.06, "range": "0.51 eV, 72% of their mean size (0.09 eV without RPBE)"}}, "top_above_the_free_molecule_eV": {"covered": {"rev-vdW-DF2": 0.36, "r²SCAN+rVV10": 0.32, "optB88-vdW": 0.38, "RPBE": 1.12, "range": "0.80 eV, 147% of their mean size (0.06 eV without RPBE)", "signs": "agree"}}, "top_above_the_products_eV": {"covered": {"rev-vdW-DF2": 1.85, "r²SCAN+rVV10": 1.99, "optB88-vdW": 1.81, "RPBE": 1.68, "range": "0.31 eV, 17% of their mean size (0.18 eV without RPBE)"}}, "reaction_energy_eV": {"covered": {"rev-vdW-DF2": -1.27, "r²SCAN+rVV10": -1.44, "optB88-vdW": -1.17, "RPBE": -0.62, "range": "0.82 eV, 73% of their mean size (0.27 eV without RPBE)", "signs": "agree"}, "clean": {"rev-vdW-DF2": -2.77, "r²SCAN+rVV10": -3.0, "optB88-vdW": -2.81, "RPBE": -2.79}}, "rates": {"about": "By transition-state theory, at kT/h over the highest in free energy of the top and the two sides, with no tunnelling, diffusion or count of equivalent paths. Where two fragments meet, a constant is per site, and is to be multiplied by both coverages. The adsorbate's atoms vibrate harmonically on a rigid slab, with imaginary modes and those under 50 cm⁻¹ raised to that, which understates the entropy of what is loosely bound. They leave out the layer's own vibrations and the entropy of its arrangements.", "°C": [200, 300, 400], "forward": {"rev-vdW-DF2_zero_point_change_to_the_top_eV": -0.03, "rev-vdW-DF2_prefactor_over_the_top_at_300_°C_per_s": "1.7e+12", "log10_rate_constant_per_s": {"rev-vdW-DF2": [6.4, 7.4, 8.2], "r²SCAN+rVV10": [6.7, 7.7, 8.4], "optB88-vdW": [5.7, 6.9, 7.7], "RPBE": [1.2, 3.2, 4.5], "range": [5.5, 4.5, 3.9], "range_without_RPBE": [1.0, 0.8, 0.7]}}, "backward": {"rev-vdW-DF2_zero_point_change_to_the_top_eV": -0.06, "rev-vdW-DF2_prefactor_over_the_top_at_300_°C_per_s": "1.2e+14", "log10_rate_constant_per_s": {"rev-vdW-DF2": [-5.1, -1.7, 0.8], "r²SCAN+rVV10": [-6.6, -2.9, -0.2], "optB88-vdW": [-4.7, -1.3, 1.1], "RPBE": [-3.4, -0.2, 2.0], "range": [3.2, 2.7, 2.2], "range_without_RPBE": [1.9, 1.6, 1.3]}}, "from_the_gas": {"about": "Of an ideal gas that is trapped at every collision, and then either leaves or takes this step, on 15 sites a nm². It assumes a free way to where the path begins, which may be a ready hole in the layer, so the real chance may be orders of magnitude lower.", "collisions_per_site_and_s_at_10_Pa": [13000.0, 12000.0, 11000.0], "log10_chance_per_collision_if_the_way_in_is_free": {"rev-vdW-DF2": [-5.8, -5.0, -4.4], "r²SCAN+rVV10": [-5.2, -4.5, -4.0], "optB88-vdW": [-6.0, -5.1, -4.5], "RPBE": [-13.9, -11.6, -10.1], "range": [8.7, 7.1, 6.1], "range_without_RPBE": [0.8, 0.6, 0.5]}}}, "in_rev-vdW-DF2": {"apart": {"HCl*": "it lies clear of the slab", "Cl*": "Cl to 2 Mo", "H*": "H to 3 Mo"}, "along_the_path": {"before": {"eV_against_the_top_on_the_structures_mesh": -0.11, "parting_Cl1–H2_Å": 1.37, "bonded": "Cl to 1 Mo"}, "top": {"eV_against_the_top_on_the_structures_mesh": 0.0, "parting_Cl1–H2_Å": 1.33, "bonded": "Cl to 1 Mo"}, "after": {"eV_against_the_top_on_the_structures_mesh": -1.1, "parting_Cl1–H2_Å": 2.45, "bonded": "Cl to 1 Mo; H to 3 Mo"}}, "at_the_top": {"bonds_to_the_slab_Å": {"Cl1–Mo(s)": [2.77]}, "own_bonds_Å": {"Cl1–H2": 1.33}, "bader_charge_e": -0.01, "bader_charges_e": {"Cl1": -0.3, "H2": 0.29}, "work_function_eV": {"the_layer_alone": 5.02, "with_it": 4.82}, "wavenumbers_cm-1": "311i 69 107 110 182 2406", "to_the_nearest_spectators_Å": ["H2–Cl(l) 2.80", "Cl1–Cl(l) 3.26", "Cl1–Cl(l) 3.36"], "structure_Å": "Cl1 0.00 0.00 2.50; H2 -1.11 0.48 1.96; Mo(s) 0.62 0.48 -0.15; Cl(l) -1.76 3.20 1.88; Cl(l) 2.74 0.85 0.96; Cl(l) -1.96 -1.98 0.62"}}, "notes": ["On the clean face's lowest proposed path DFT found no saddle, as it only falls towards the products, so there is no top to compare.", "HCl* is bound differently on the clean face (Cl to 2 Mo), so the two faces' values are of unlike states."], "doubts": ["Some of these results are doubtful; see the notes after them."], "notes_on_the_results": {"doubts": ["In rev-vdW-DF2 3 of 4 starts of HCl* on the clean face didn't stay as they were. The lowest of those became Cl* + H*, 2.75 eV below the given state, which may be short-lived."]}, "run_times": ["a search for a fragment's layers with the learned potential PET-MAD (84 atoms): 1,745 s on 16 vCPUs (AMD EPYC).", "anneals by molecular dynamics, and relaxations with a learned potential, and not DFT (76 atoms): 95 s on one shared H100.", "relaxations with a learned potential, and not DFT (76 atoms): 2 s on one shared H100.", "rev-vdW-DF2 relaxation of a slab in our DFT code, 5 runs (76 atoms): 107 to 147 s each on 16 vCPUs (AMD EPYC).", "rev-vdW-DF2 single point on a slab in our DFT code, with a search for lower electronic states, 3 runs (76 to 78 atoms): 38 to 491 s each on 16 vCPUs (AMD EPYC).", "a search for a fragment's poses with the learned potential PET-MAD (68 atoms): 161 s on 16 vCPUs (AMD EPYC).", "a search for a step's saddles with the learned potential PET-MAD, 2 runs (68 to 78 atoms): 305 to 2,156 s each on 16 vCPUs (AMD EPYC, Intel Xeon).", "a search for a fragment's poses among spectators with the learned potential PET-MAD (78 atoms): 293 s on 16 vCPUs (Intel Xeon).", "rev-vdW-DF2 search for a saddle and its ends in our DFT code, with the learned potential PET-MAD choosing the steps (78 atoms): 1,833 s on 16 vCPUs (AMD EPYC).", "r²SCAN+rVV10 single point on a slab in our DFT code, with a search for lower electronic states, 2 runs (76 to 78 atoms): 248 to 317 s each on 16 vCPUs (AMD EPYC, Intel Xeon).", "optB88-vdW single point on a slab in our DFT code, with a search for lower electronic states, 2 runs (76 to 78 atoms): 70 to 171 s each on 16 vCPUs (AMD EPYC, Intel Xeon).", "RPBE single point on a slab in our DFT code, with a search for lower electronic states, 2 runs (76 to 78 atoms): 39 to 54 s each on 16 vCPUs (AMD EPYC).", "rev-vdW-DF2 force constants of an adsorbate by finite differences in our DFT code (78 atoms): 527 s on 16 vCPUs (Intel Xeon)."]}